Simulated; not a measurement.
{"formula": "Ir4Ag2B3", "space_group": "Amm2", "property": "Mössbauer parameters", "of": {"nucleus": "193Ir"}, "method": {"name": "r²SCAN", "program": "dft", "known_error": "These runs use's own PAW data, which differ from the ground state's."}, "notes": ["Spin–orbit coupling is left out, which can move the gradients at and beside Ir. In our tests it moved some heavy elements' by next to nothing, and Bi's in Bi₂Se₃ by over half.", "Where the asymmetry is near 1, the signs and Vzz's axis say little."], "caution": "Some of these results are doubtful; see the notes after them.", "structure": {"cell": {"a": 2.811, "b": 2.836, "c": 28.235}, "sites": [["Ir", "2a", 0, 0, 0], ["Ir", "2a", 0, 0, 0.4109], ["Ir", "2b", 0.5, 0, 0.0908], ["Ir", "2b", 0.5, 0, 0.682], ["Ag", "2a", 0, 0, 0.2593], ["Ag", "2b", 0.5, 0, 0.8342], ["B", "2a", 0, 0, 0.1531], ["B", "2a", 0, 0, 0.5554], ["B", "2b", 0.5, 0, 0.9419]], "relaxed_in": "r²SCAN", "starting_structure": "a calculated one, made by putting other elements into a structure from the Materials Project or the Crystallography Open Database and relaxing it with the learned potential PET-OMat"}, "values": {"sites": {"Ir1": {"isomer_shift_mm_per_s": -0.31, "quadrupole_splitting_mm_per_s": -0.63, "Vzz_1e21_V_per_m2": -3.62, "asymmetry": 0.89, "Vzz_axis": "along a"}, "Ir2": {"isomer_shift_mm_per_s": -0.57, "quadrupole_splitting_mm_per_s": 2.46, "Vzz_1e21_V_per_m2": 14.3, "asymmetry": 0.86, "Vzz_axis": "along c"}, "Ir3": {"isomer_shift_mm_per_s": -0.65, "quadrupole_splitting_mm_per_s": 0.61, "Vzz_1e21_V_per_m2": 3.54, "asymmetry": 0.84, "Vzz_axis": "along a"}, "Ir4": {"isomer_shift_mm_per_s": -0.55, "quadrupole_splitting_mm_per_s": 2.65, "Vzz_1e21_V_per_m2": 16.5, "asymmetry": 0.53, "Vzz_axis": "along c"}}, "mean_isomer_shift_mm_per_s": -0.52}, "ground_state": {"method": "r²SCAN", "program": "dft", "energy_above_hull_meV_per_atom": 21, "magnetic_order": "none"}, "notes_on_the_results": {"notes": ["The parameters are for atoms at rest. Velocities are for the γ ray of 73 keV. The splitting has the sign of eQVzz, for the ground level's tabulated quadrupole moment Q of +751 mb (Stone, IAEA, INDC(NDS)-0833, 2021). A site's number counts its element's sites in the structure's order.", "At Ir1, a coarser mesh of k-points changes the quadrupole splitting by 0.05 mm/s.", "By Löwdin's projections in the DFT code, Ir1's d orbitals hold 7.84 electrons, and dxy + dx²−y² − (dxz + dyz)/2 − dz² is −0.12, with z along the axis of Vzz; Ir2's d orbitals hold 7.94 electrons, and dxy + dx²−y² − (dxz + dyz)/2 − dz² is −0.26, with z along the axis of Vzz; Ir4's d orbitals hold 7.93 electrons, and dxy + dx²−y² − (dxz + dyz)/2 − dz² is −0.31, with z along the axis of Vzz. These counts move charge from anions to cations, so they compare only between sites with like neighbours, and to about 0.03 electron. A positive imbalance makes Vzz more positive, but uneven p orbitals, which aren't counted, often outweigh it.", "The isomer shift is against Ir metal, from the density at the nucleus by a straight line that is fitted to the measured shifts of 7 sites. So few sites make the known error itself unsure, and five of them are complex ions, which we calculated in salts of our own choice."]}, "run_times": {"this_property": ["r²SCAN single point with electric field gradients (9 atoms, 3,360 k-points): 1.7 min on 4 vCPUs (Intel Xeon).", "r²SCAN single point with electric field gradients on a coarser k-mesh as a check (9 atoms, 1,824 k-points): 82 s on 4 vCPUs (Intel Xeon).", "r²SCAN single point (9 atoms, 784 k-points): 77 s on 4 vCPUs (AMD EPYC).", "Together these used 18 vCPU-minutes."]}}